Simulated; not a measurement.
{"formula": "Zn2PN3", "space_group": "Cmc2_1", "property": "the gap's shift by zero-point motion and by warming, and its slope", "method": {"name": "the gap with temperature, starting from the crystal as relaxed in r²SCAN", "program": "VASP 6.6.1; our DFT code; the learned potential PET-OMAD; the learned potential PET-MAD", "settings": {"functional": "r2SCAN"}, "run_in": "r²SCAN", "by_quantity": ["band gap: r²SCAN's gap plus its shift to 300 K, by r²SCAN's harmonic phonons, and in part a learned potential's expansion of a structure that it relaxed and DFT didn't", "slope of the gap with temperature, zero-point shift of the gap: r²SCAN's harmonic phonons, and in part a learned potential's expansion of a structure that it relaxed and DFT didn't"], "in_general": "Second-order perturbation theory (Allen, Heine and Cardona, non-adiabatic) shifts the ground state's band edges by PBEsol's or r²SCAN's harmonic phonons, corrected for long polar waves. Thermal expansion comes from a learned potential, which relaxes the crystal itself, and its effect from the ground state's method. Anharmonicity, spin–orbit coupling and excitons are omitted. PBE's zero-point shifts mostly lie within 25% of measured ones (Miglio and others, 2020), and slopes are usually too gentle. A run that names no functional takes r²SCAN where the tool allows that for the crystal, and otherwise PBEsol. In our tests on 15 crystals, r²SCAN's zero-point shifts were 40% over measured ones at the median. PBEsol's shifts are ABINIT's or Quantum ESPRESSO 7.5's, with our own pseudopotentials. r²SCAN's are VASP's, from displaced supercells. Our scripts join the sums and work out α, the expansion, supercells' force constants and, outside ABINIT, the longest waves."}, "caution": "Some of these results are doubtful; see the notes after them.", "structure": {"cell": {"a": 9.329, "b": 5.448, "c": 4.931}, "sites": [["Zn", "8b", 0.165, 0.1593, 0], ["P", "4a", 0, 0.3401, 0.4871], ["N", "4a", 0, 0.3811, 0.8335], ["N", "8b", 0.1445, 0.1958, 0.4043]], "relaxed_in": "r²SCAN", "starting_structure": "a calculated one from the Materials Project"}, "values": {"zero-point_shift_of_the_gap_with_r²SCAN's_phonons_in_meV": -328, "shift_of_the_gap_at_300_K_from_the_static_crystal's_with_r²SCAN's_phonons_in_meV": -403, "change_of_the_gap_with_temperature_near_300_K_with_r²SCAN's_phonons_in_meV/K": -0.475, "change_of_the_gap_with_temperature_near_300_K_at_a_fixed_lattice_with_r²SCAN's_phonons_in_meV/K": -0.371, "zero-point_shift_of_the_gap_at_a_fixed_lattice_with_r²SCAN's_phonons_in_meV": -270, "shift_of_the_gap_at_300_K_at_a_fixed_lattice_with_r²SCAN's_phonons_in_meV": -329, "band_gap_at_300_K_with_r²SCAN's_phonons_in_eV": 2.72, "Fröhlich_coupling_α_of_the_more_strongly_coupled_carrier_with_r²SCAN's_phonons": 1.3}, "notes_on_the_results": {"notes": ["The gap with temperature, by the non-adiabatic theory of Allen, Heine and Cardona in VASP, with r²SCAN's electrons and harmonic phonons in the ground state's own cell. Between the ground state's band edges this calculation has a gap of 3.16 eV.", "At a fixed lattice, zero-point motion moves the valence edge (at a point near k = (1, 0.32, 0)) by +138 meV and the conduction edge (at Γ) by −132, and so the gap by −270. At 300 K these are +164, −165 and −329 meV.", "For comparison, the long-range field of polar phonons alone would bind a hole by 109 meV (α = 1.3, with ⟨√m⟩² = 0.93 electron masses), and an electron by 65 meV (α = 0.78, with ⟨√m⟩² = 0.34 electron masses). That is Fröhlich's αħω, with ε∞ = 5.0, ε₀ = 10.4 and a mean polar phonon of 84 meV. The Born charges and ε∞ are by perturbation theory in our DFT code, with r²SCAN.", "The phonons' mean energy is 58 meV. The atoms' root mean square displacements along one axis at 0 and 300 K are, in pm: N 4.9 and 6.3; P 3.6 and 5.1; Zn 4.0 and 7.0.", "The thermal expansion is by the quasi-harmonic approximation to first order, in the learned potential PET-OMAD, on a structure that the potential relaxed and DFT didn't. Put on the ground state's own cell, it changes the volume by +0.82% at 0 K and +1.06% at 300 K, by which temperature it has changed a by +0.46%, b by +0.29% and c by +0.31%. In r²SCAN that moves the gap by −58 and −73 meV, with a slope of −0.104 meV/K near 300 K. A second learned potential, PET-MAD, gives its own expansion, likewise of a structure that it relaxed, by which the gap in r²SCAN moves by −59 and −74 meV, with a slope of −0.104 meV/K. Such potentials' expansions are typically 10 to 20% off measurement, and they often err on which axis expands more.", "In all, the gap lies −328 meV from the static crystal's at 0 K, and −403 meV at 300 K. Near 300 K it changes by −0.475 meV/K: −0.371 by vibrations and −0.104 by expansion. With r²SCAN's static gap of 3.12 eV, that leaves 2.72 eV at 300 K.", "The phonons were calculated in one supercell, of 96 atoms and with one wave vector for its electrons, and interpolated to a mesh of 18×18×16, with a correction for longer polar waves. Halving that mesh moves the shifts at 0 and 300 K by 9 and 3 meV, and the slope by 0.02 meV/K. The sum's broadening, of 20 meV, makes the polar phonons' part of the slope a tenth or two too steep. The interpolation has the atoms' dipoles but not their quadrupoles, which overstates the piezoelectric coupling to sound, and can steepen the gap's fall by a few hundredths of a meV/K."], "on_the_method": {"caveats": ["A second learned potential, PET-MAD, gives its own expansion, likewise of a structure that it relaxed, by which the gap in r²SCAN moves by −59 and −74 meV, with a slope of −0.104 meV/K. Such potentials' expansions are typically 10 to 20% off measurement, and they often err on which axis expands more."]}}, "run_times": {"this_calculation": ["Our DFT code, r²SCAN single point, 8 runs (12 atoms): from 5 s (72 k-points) to 17 s (300 k-points) on 4 vCPUs, summing to 1.8 min.", "Our DFT code, r²SCAN DFPT permittivity and Born charges with their ground state (12 atoms, 72 k-points, further k-points of its own for the field's response): 8 s on 16 vCPUs (AMD EPYC).", "The learned potential PET-OMAD, relaxation, and quasi-harmonic phonons in supercells (12-atom unit cell): 87 s on 4 vCPUs (Intel Xeon).", "Our DFT code, r²SCAN single point with band energies, 9 runs (12 atoms, 72 k-points): from 8 s (bands at 16 k-points) to 14 s (bands at 53 k-points) on 4 vCPUs (AMD EPYC), summing to 98 s.", "The learned potential PET-MAD, relaxation, and quasi-harmonic phonons in supercells (12-atom unit cell): 2.9 min on 4 vCPUs (AMD EPYC)."]}}